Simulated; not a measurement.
{"formula": "CoAl", "space_group": "Pm-3m", "property": "the elastic constants, and the bulk, shear and Young's moduli", "method": {"name": "small strains, starting from the crystal as relaxed in optB88-vdW", "program": "VASP 6.6.1", "run_in": "optB88-vdW", "as_run": ["VASP strained the relaxed crystal, in optB88-vdW."], "in_general": "The cell is strained slightly along each independent direction, its atoms are relaxed, and the elastic constants are read from the stresses, in the ground state's own method and magnetic order. The moduli are Hill's means for a dense polycrystal at 0 K. They say how a perfect crystal gives at first, and nothing of when it yields or breaks. Our DFT code, VASP or ABINIT gives the forces and stresses, and our own scripts fit the constants to them. Outside our DFT code they also relax the atoms, and they correct VASP's stress for its cutoff."}, "notes": ["VASP strained the relaxed crystal, in optB88-vdW."], "values": {"bulk_modulus_in_GPa": 182, "shear_modulus_in_GPa": 116, "Young's_modulus_in_GPa": 286}, "structure": {"cell": {"a": 2.845}, "sites": [["Co", "1a", 0, 0, 0], ["Al", "1b", 0.5, 0.5, 0.5]], "relaxed_in": "optB88-vdW", "starting_structure": "a calculated one from the Open Quantum Materials Database"}, "notes_on_the_results": {"notes": ["Elastic constants in GPa (atoms relaxed under strains of about 2%): C₁₁ = 303, C₁₂ = 121, C₄₄ = 136.", "A polycrystal, by Hill's mean: bulk modulus 182 GPa, shear modulus 116 GPa, Young's modulus 286 GPa, Poisson's ratio 0.24."]}, "run_times": {"this_calculation": ["The learned potential PET-OMat, finite-difference Hessian to precondition DFT's relaxation, 2 runs (2 atoms): 1 s each on 4 vCPUs (AMD EPYC).", "VASP, optB88-vdW relaxation in a fixed cell for the elastic constants, 2 runs (2 atoms, 29×29×29 k-mesh, 1 step): 2.3 to 2.8 min each on 16 vCPUs.", "Together these used 81 vCPU-minutes."]}}